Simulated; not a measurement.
{"formula": "Sr2ScGaS5", "space_group": "Cmc2_1", "property": "electronic permittivity and Born charges", "method": {"name": "HSE06 perturbation theory, with the ions held, on the structure from r²SCAN", "program": "dft", "known_error": "In our tests of HSE06 on 19 crystals without moments, the electronic permittivity was typically 2% from the measured one, and at worst 35% too low."}, "notes": ["The indices and the reflectance, at normal incidence, hold well below the gap and above the vibrations, and the polarisability is by Clausius and Mossotti's relation. A single permittivity is a mean over directions, and the single index and the reflectance follow from the mean electronic permittivity. The principal indices are listed lowest first, and the birefringence is their spread.", "Tensors have x along a and y in the plane of a and b, and a Born tensor is that of the atom at its site's listed position, with a row for each direction of the field. An element's sites are numbered in the structure's order.", "The structure's stability wasn't tested in HSE06.", "The remaining notes are on the crystal's structure and ground state.", "The gap in r²SCAN is typically 20 to 30% too narrow, by our tests."], "caution": "Some of these results are doubtful; see the notes after them.", "structure": {"cell": {"a": 3.861, "b": 17.436, "c": 12.265}, "sites": [["Sr", "4a", 0, 0.1177, 0], ["Sr", "4a", 0, 0.1299, 0.3634], ["Sc", "4a", 0, 0.2101, 0.6566], ["Ga", "4a", 0, 0.4404, 0.2476], ["S", "4a", 0, 0.0502, 0.6421], ["S", "4a", 0, 0.2919, 0.0191], ["S", "4a", 0, 0.3131, 0.3046], ["S", "4a", 0, 0.3509, 0.678], ["S", "4a", 0, 0.4989, 0.9062]], "relaxed_in": "r²SCAN", "starting_structure": "a calculated one from the Alexandria database"}, "values": {"electronic_permittivity": 5.14, "refractive_index": 2.27, "principal_refractive_indices": [2.234, 2.24, 2.326], "birefringence": 0.092, "reflectance_below_the_gap": 0.15, "electronic_polarisability_Å3_per_formula_unit": 28.6, "electronic_permittivity_tensor": [[5.41, 0, 0], [0, 5.02, 0], [0, 0, 4.99]], "born_charges_e": [{"site": "Sr1", "mean": 2.55, "tensor": [[2.33, 0, 0], [0, 2.52, 0.39], [0, 0.33, 2.79]]}, {"site": "Sr2", "mean": 2.66, "tensor": [[2.49, 0, 0], [0, 2.72, -0.35], [0, 0.09, 2.77]]}, {"site": "Sc", "mean": 3.39, "tensor": [[4.31, 0, 0], [0, 3.32, -0.24], [0, -0.25, 2.54]]}, {"site": "Ga", "mean": 2.51, "tensor": [[2.97, 0, 0], [0, 2.46, 0.27], [0, 0.35, 2.1]]}, {"site": "S1", "mean": -2.05, "tensor": [[-2.71, 0, 0], [0, -2.01, -0.06], [0, 0.02, -1.43]]}, {"site": "S2", "mean": -2.43, "tensor": [[-3.2, 0, 0], [0, -1.58, 0.06], [0, 0.04, -2.51]]}, {"site": "S3", "mean": -2.26, "tensor": [[-2.43, 0, 0], [0, -2.28, -0.05], [0, -0.15, -2.07]]}, {"site": "S4", "mean": -2.33, "tensor": [[-1.97, 0, 0], [0, -2.8, -0.08], [0, -0.09, -2.21]]}, {"site": "S5", "mean": -2.04, "tensor": [[-1.79, 0, 0], [0, -2.35, 0.15], [0, 0.18, -1.98]]}]}, "ground_state": {"method": "r²SCAN", "program": "dft", "energy_above_hull_meV_per_atom": 13, "magnetic_order": "none"}, "notes_on_the_results": {"notes": ["Those differ slightly, which adds to the error of any difference between the runs, and can by itself fail a check.", "The field's k-mesh was a little too coarse. So HSE06's response is corrected by two thirds of the change that r²SCAN shows from that mesh to a converged one, since HSE06's electronic permittivity changed by about that share in our tests. Uncorrected, the mean electronic permittivity is 5.03."]}, "run_times": {"this_property": ["HSE06 single point (18 atoms, 10 k-points): 22 s on 16 vCPUs (AMD EPYC).", "HSE06 DFPT permittivity and Born charges with their ground state (18 atoms, 10 k-points): 18 min on 16 vCPUs (AMD EPYC).", "r²SCAN DFPT permittivity and Born charges with their ground state (18 atoms, 10 k-points): 82 s on 16 vCPUs (AMD EPYC).", "r²SCAN DFPT permittivity and Born charges with their ground state (18 atoms, 40 k-points, further k-points of its own for the field's response): 45 s on 16 vCPUs (AMD EPYC).", "Together these used 5.4 vCPU-hours."]}}